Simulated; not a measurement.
{"formula": "CoIrZn", "space_group": "I4mm", "property": "orbital make-up of the electronic states", "method": {"name": "r²SCAN, with Löwdin's projections of the states", "program": "our DFT code", "known_error": "In our tests on 61 crystals, our DFT code and VASP agreed within 0.05 eV on a centre and 1 point on a share nine times in ten, but another choice of orbitals often changes a share by 10 to 60% of itself, and typically moves a centre by 0.1 eV, or by 0.3 for an early metal's d and 0.7 for a metal's p."}, "notes": ["Our DFT code projects the states on free atoms' orbitals, made orthogonal by Löwdin's method, and our own script averages over energy, so counts and shares are approximate.", "A shell's centre is the mean energy of the middle 80% of its filled states, over all its element's atoms, and its marks are the means around their 10% and 90% points. Its count includes its share of the bonds, so a formally empty shell has one too.", "In our tests against measurement (in arXiv:1505.05245 and arXiv:2007.11150), r²SCAN put the d states of Zn and Cd 1.6 to 3.2 eV too high.", "Energies are from the Fermi level, and states are counted down to −12 eV, or −17 for Zn 3d. A shell may have gaps between its marks, so its centre is a mean and needn't be a level. Weight in a distant band can pull a mark far out, and the centre too.", "Densities of states are of both spins, and are converged to about 5%, except beside narrow peaks and in dips. Those at the Fermi level are averaged over about 0.1 eV, so beside a steep edge they take in its tail.", "The rest of the states lies in shells that aren't named, such as most elements' outer s, or in no orbital, as between the atoms. Most metals' empty p shells aren't projected on, so their neighbours' counts and shares take in part of that weight.", "These states are calculated without spin–orbit coupling, which would split Ir 5d.", "The remaining notes are on the crystal's structure and ground state.", "r²SCAN puts the magnetic metals Cr, Fe and Co too low in energy beside many of their compounds, so one that has been made can seem unstable, most of all where that element is among its competing phases.", "r²SCAN can give a metal moments that are too large, or that the real one lacks, and can choose the wrong order."], "values": {"filled_shells": {"Co 3d": {"electrons_per_atom": 7.8, "centre_eV": -2.72, "lower_mark_eV": -4.9, "upper_mark_eV": -0.7}, "Ir 5d": {"electrons_per_atom": 8.2, "centre_eV": -3.21, "lower_mark_eV": -6.0, "upper_mark_eV": -0.8}, "Zn 3d": {"electrons_per_atom": 10.0, "centre_eV": -7.46, "lower_mark_eV": -7.9, "upper_mark_eV": -6.4}}, "states_at_the_fermi_level_per_eV_per_atom": 0.39, "mean_states_per_eV_per_atom_in_ranges_from_the_fermi_level": {"−1.5 to 0 eV": 0.93, "−0.3 to 0 eV": 0.56, "0 to 0.3 eV": 0.35, "0 to 1.5 eV": 0.68}, "shares_at_the_fermi_level_percent": {"Co 3d": 42, "Ir 5d": 35, "Zn 3d": 1, "the rest": 22}, "states_at_the_fermi_level_per_eV_per_atom_of_its_element": {"Co 3d": 0.48, "Ir 5d": 0.4, "Zn 3d": 0.014}}, "structure": {"cell": {"a": 2.834, "c": 9.575}, "sites": [["Co", "2a", 0, 0, 0], ["Ir", "2a", 0, 0, 0.3392], ["Zn", "2a", 0, 0, 0.6614]], "relaxed_in": "r²SCAN", "starting_structure": "a calculated one from the Alexandria database"}, "ground_state": {"method": "r²SCAN", "program": "our DFT code", "energy_above_hull_meV_per_atom": 101, "magnetic_order": "ferromagnetic"}, "notes_on_the_results": {"notes": ["Within 1.5 eV of the Fermi level the density of states, per eV and atom and averaged over about 0.1 eV, is highest (1.39) at −1.20 eV. Within 1.5 eV of the Fermi level it is lowest (0.35) at +1.45 eV."]}, "run_times": {"this_property": ["Our DFT code, r²SCAN single point with density of states (3 atoms, 13×13×13 k-mesh, 24×24×24 k-mesh for the density of states, spin-polarised): 25 s on 16 vCPUs (AMD EPYC)."]}}